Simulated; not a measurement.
{"formula": "CuAu5Zn8", "space_group": "I-4", "property": "relaxed structure and formation energy", "method": {"name": "r²SCAN", "program": "dft", "known_error": "On alloys and other crystals with few anions or none in our tests, it missed measured formation enthalpies by 0.05 eV per atom and volumes by 1.5% on average. Its competing phases and elements may have used any of our builds. Put on one zero, their energies agreed within 0.13 meV per atom in nine of ten, but about one magnetic run in fifty ended in another state."}, "notes": ["The values with spin–orbit coupling rest on a further run, with no atom moved. All the others leave it out.", "The hull is built from a list of measured and predicted phases of these elements, in the same method. Most of those were relaxed by a learned potential and then loosely by DFT, which in a few left the potential's cell as it was.", "In our tests the cohesive energies of 22 transition metals missed by 0.4 eV per atom on average, and a compound carries its elements' errors in proportion.", "The states at the Fermi level are averaged over about 0.1 eV.", "A label such as Au1 counts that element's sites, in the structure's order.", "The formation energy is relative to fcc Cu, fcc Au and hcp Zn.", "Our list of phases has no other structure of this formula, so none was compared."], "caution": "Some of these results are doubtful; see the notes after them.", "values": {"formation_energy_eV_per_atom": -0.108, "energy_above_hull_meV_per_atom": 94, "cohesive_energy_eV_per_atom": 2.45, "band_gap_eV": 0.0, "states_at_fermi_level_per_eV_per_atom": 0.29, "unenhanced_sommerfeld_coefficient_mJ_per_K2_per_mol_of_atoms": 0.68, "density_g_per_cm3": 11.73, "volume_Å3_per_atom": 15.89, "magnetic_order": "none", "formation_energy_with_spin_orbit_eV_per_atom": -0.113, "band_gap_with_spin_orbit_eV": 0.0, "states_at_fermi_level_with_spin_orbit_per_eV_per_atom": 0.29, "dimensions_of_bonding": 3, "is_polar": false, "nearest_neighbours_Å": {"Cu–Zn": 2.48, "Au–Zn": 2.58}, "neighbours": {"Cu": "8 Zn (4 at 2.48 and 4 at 2.54 Å) [distorted triangular dodecahedron]", "Au1": "8 Zn (4 at 2.58 and 4 at 3.18 Å)", "Au2": "8 Zn at 2.60 to 2.84 Å and 2 Au at 2.96 Å", "Zn1": "1 Cu at 2.48 Å, 5 Au at 2.58 to 2.77 Å and 4 Zn at 2.71 to 3.09 Å", "Zn2": "1 Cu at 2.54 Å, 5 Au (4 at 2.60 to 2.84 and 1 at 3.18 Å) and 4 Zn at 2.73 to 3.09 Å"}, "shortest_distances_of_other_pairs_Å": {"Cu–Au": 3.47}, "lowest_mixture_of_other_formulas": [{"formula": "AuZn", "space_group": "P2_13", "share_of_atoms": 0.614, "formation_energy_eV_per_atom": -0.232, "structure_is_by_analogy": true}, {"formula": "AuZn3", "space_group": "Pm-3n", "share_of_atoms": 0.2, "formation_energy_eV_per_atom": -0.18, "structure_is_from": "the Materials Project"}, {"formula": "Cu5Zn8", "space_group": "I-43m", "share_of_atoms": 0.186, "formation_energy_eV_per_atom": -0.126, "structure_is_from": "the Materials Project"}], "energy_above_that_mixture_meV_per_atom": 94}, "structure": {"cell": {"a": 7.326, "c": 8.292}, "sites": [["Cu", "2a", 0, 0, 0], ["Au", "2c", 0, 0.5, 0.25], ["Au", "8g", 0.1268, 0.2219, 0.5794], ["Zn", "8g", 0.0921, 0.1606, 0.2507], ["Zn", "8g", 0.0733, 0.3221, 0.9064]], "relaxed_in": "r²SCAN", "before_relaxation": {"source": "a calculated one from the Alexandria database", "space_group": "I-4", "cell": {"a": 7.804, "c": 7.747}, "sites": [["Cu", "2a", 0, 0, 0], ["Au", "2c", 0, 0.5, 0.25], ["Au", "8g", 0.1175, 0.2601, 0.6228], ["Zn", "8g", 0.0759, 0.1617, 0.2863], ["Zn", "8g", 0.0866, 0.317, 0.9647]]}}, "notes_on_the_results": {"notes": ["DFT reaches this structure both by itself and after a learned potential has taken the relaxation's first steps. No distortion of lower symmetry was looked for, except any that an order of spins or orbitals brings, so the crystal may be unstable against one.", "The crystal's relaxation moved far from the starting structure.", "The AuZn in the mixture lies 10 meV per atom below a measured form, which is in space group Pm-3m (COD 1510322).", "No lower state came from starting with parallel spins."]}, "run_times": {"relaxation_and_ground_state": ["The learned potential PET-MAD, first guess at the structure, which DFT may not use (14 atoms): 21 s on 4 vCPUs (AMD EPYC).", "r²SCAN single point, 3 runs (14 atoms): from 23 s (192 k-points, light settings) to 25 s (45 k-points, spin-polarised) on 4 vCPUs (Intel Xeon), summing to 73 s.", "r²SCAN single point, 3 runs (14 atoms): from 14 s (192 k-points, spin-polarised, light settings) to 31 s (384 k-points) on 16 vCPUs (Intel Xeon), summing to 65 s.", "r²SCAN relaxation, 3 runs (14 atoms): from 36 s (192 k-points, 7 steps) to 57 s (384 k-points, 7 steps) on 16 vCPUs (Intel Xeon), summing to 2.2 min.", "r²SCAN relaxation (14 atoms, 4×4×4 k-mesh, 4 steps): 31 s on 4 vCPUs (Intel Xeon).", "r²SCAN single point with band energies (14 atoms, 192 k-points, bands at 149 k-points): 32 s on 16 vCPUs (Intel Xeon).", "r²SCAN single point with density of states (14 atoms, 108 k-points, 864-point k-mesh for the density of states): 24 s on 16 vCPUs (Intel Xeon).", "r²SCAN+SOC single point with density of states (14 atoms, 108 k-points, 864-point k-mesh for the density of states): 2.1 min on 16 vCPUs (Intel Xeon).", "Together these used 1.8 vCPU-hours."]}}